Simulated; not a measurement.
{"formula": "Bi2Ge2Se5", "space_group": "P-3m1", "property": "point defect", "of": {"defect": "Se vacancy", "site": ["Se", "2d", "1/3", "2/3", 0.4128]}, "method": {"name": "DD-RSH-CAM supercell at one k-point, with the atoms held where r²SCAN+rVV10 left them after a search in PBEsol, and corrected for its size", "program": "VASP 6.6.1, with our DFT code for the band gap and the permittivities, and pydefect 0.10.1 for the correction", "known_error": "Seven anion vacancies' levels were 0.2 eV from measured ones on average."}, "notes": ["The remaining notes are on the crystal's structure and ground state.", "The ground state's two gaps alone don't show whether spin–orbit coupling has inverted the bands.", "Without spin–orbit coupling, the gap in r²SCAN+rVV10 of a compound of Pb, Bi or Po can be far wider than the real one, as it is in PbTe and Bi₂Te₃.", "With spin–orbit coupling a gap in r²SCAN+rVV10 is usually too narrow, unless the bands are inverted, so it needn't be nearer the real one than the gap without."], "caution": "Some of these results are doubtful; see the notes after them.", "values": {"host_band_gap_eV": 0.62, "stable_charges": [2, 1, 0], "further_charges_may_be_stable": true, "transition_levels": [{"charges": "+2/+1", "above_valence_band_eV": 0.61, "below_conduction_band_eV": 0.01}, {"charges": "+1/0", "above_valence_band_eV": null, "below_conduction_band_eV": null}]}, "structure": {"cell": {"a": 4.061, "c": 16.313}, "sites": [["Bi", "2c", 0, 0, 0.3151], ["Ge", "2d", "1/3", "2/3", 0.0974], ["Se", "1a", 0, 0, 0], ["Se", "2d", "1/3", "2/3", 0.4128], ["Se", "2d", "1/3", "2/3", 0.8072]], "relaxed_in": "r²SCAN+rVV10", "starting_structure": "a calculated one, made by putting other elements into a structure from the Materials Project or the Crystallography Open Database and relaxing it with the learned potential PET-OMat"}, "ground_state": {"method": "r²SCAN+rVV10", "program": "our DFT code", "energy_above_hull_meV_per_atom": 41, "magnetic_order": "none"}, "notes_on_the_results": {"notes": ["By its imaginary polar vibration the perfect crystal would distort at 0 K, and these numbers are for the undistorted form.", "Charges from +2 to 0 were calculated, in a supercell of 63 atoms whose images lie 10.7 Å apart. There, at one mean-value k-point, away from Γ, VASP relaxed nine defect structures with PBEsol, and then, with r²SCAN+rVV10, the best at each charge that the defect held. A relaxation stops, often at its first step in the second functional, once it is predicted to gain under 4 meV more in the first or 8 meV in the second, and that gain is counted. One that runs out of steps may have up to 50 meV left. The size correction (after Kumagai and Oba) uses a static permittivity taken as 26 to over 200 by axis. In our DFT code's perturbation theory with r²SCAN a polar vibration is imaginary, at 70i cm⁻¹, so the crystal has no static permittivity of its own, and that vibration is taken as real and very soft. Of three sites it is on the one that is lowest at a charge of +2, by 0.13 and 0.25 eV in PBEsol. Its other charges were started only there, and on another site its levels may differ.", "VASP then ran DD-RSH-CAM on three of the defect's structures and on the perfect cell, with the atoms held. Those are the states that were stable in r²SCAN or might become so, and the hybrid hasn't tested any other charge. The valence-band top is the perfect cell's highest level, moved by r²SCAN's step from its k-point to the true top, and the gap of 0.6 eV is DD-RSH-CAM's by our DFT code. These values leave out spin–orbit coupling, which narrows the ground state's gap by 0.37 eV. DD-RSH-CAM's share of exact exchange falls from 100% at short range to 5% at long range, which is the inverse of the crystal's electronic permittivity, and is half way between at 0.4 Å.", "As the Fermi level rises through the gap, the defect's charge goes from +2 to +1, then 0. (+2/+1) lies 0.61 eV above the valence-band top and 0.01 eV below the conduction-band bottom. (+1/0) isn't settled: at a charge of 0, a further electron may well be held like the one before it, but this method can't show by how much. It isn't known whether the defect can turn negative.", "Counting from the valence-band top, the study from r²SCAN+rVV10's energies, in HSE06's gap of 0.8 eV, has (+2/+1) at 0.51 eV; (+1/0) at 0.54 eV. That puts (+2/+1) 0.27 eV and (+1/0) 0.25 eV below HSE06's conduction-band bottom.", "At a charge of +2, its 3 nearest Bi (at first 2.84 Å away) move about 0.1 Å outwards. At a charge of +1, with one unpaired electron and 39% of the atoms' spin on one Bi, its 3 nearest Bi (at first 2.84 Å away) move by up to 0.2 Å inwards.", "These further numbers aren't settled. By DD-RSH-CAM's own states, at +2, +1 and 0, (+1/0) lies 0.00 eV inside the conduction band."]}, "run_times": {"this_property": ["Our DFT code, r²SCAN DFPT permittivity and Born charges with their ground state (9 atoms, 225 k-points, 1,152-point k-mesh for the density and further k-points of its own for the field's response): 77 s on 16 vCPUs (AMD EPYC).", "Our DFT code, RPA@r²SCAN dielectric matrix at one q-point with its ground state (9 atoms, 4 k-points, 972 empty bands, 150 eV screening cutoff): 9 s on 16 vCPUs (AMD EPYC).", "Our DFT code, DD-RSH-CAM single point (9 atoms, 98 k-points): 48 s on 16 vCPUs (AMD EPYC).", "Our DFT code, DD-RSH-CAM's screened stand-in single point with band energies (9 atoms, 98 k-points, bands at 5 k-points): 2.3 min on 16 vCPUs (Intel Xeon).", "Our DFT code, r²SCAN single point, 2 runs (9 atoms): 10 s (72 k-points) and 11 s (225 k-points) on 4 vCPUs (AMD EPYC).", "Our DFT code, r²SCAN single point with band energies (9 atoms, 144 k-points, bands at 95 k-points): 12 s on 16 vCPUs (AMD EPYC).", "Our DFT code, r²SCAN single point with band energies, 2 runs (9 atoms, 144 k-points): 12 s (bands at 20 k-points) and 13 s (bands at 15 k-points) on 4 vCPUs (AMD EPYC).", "Our DFT code, HSE06 single point with band energies (9 atoms, 98 k-points, bands at 5 k-points): 2.2 min on 16 vCPUs (Intel Xeon).", "Our DFT code, r²SCAN single point with band energies (9 atoms, 98 k-points, bands at 4 k-points): 7 s on 4 vCPUs (Intel Xeon 6975P-C).", "Our DFT code, r²SCAN DFPT Γ-point phonons, permittivity and Born charges with their ground state (9 atoms, 225 k-points, 1,152-point k-mesh for the density and further k-points of its own for the field's response): 9 s on one H100 GPU.", "pydefect, finite-size charge corrections, 10 runs: 2 to 4 s each on 4 vCPUs, summing to 27 s.", "Its runs, timed or not, include those on the perfect crystal, and the semilocal search for the defect's structures."]}}